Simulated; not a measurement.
{"formula": "Ge", "space_group": "Fd-3m", "property": "relaxed structure and ground state", "method": {"name": "rev-vdW-DF2", "program": "VASP 6.6.1", "in_general": "The crystal is relaxed with density functional theory in VASP, a plane-wave PAW code, using rev-vdW-DF2, a nonlocal van der Waals functional, with spin. DFT starts from a learned potential's guess (PET-MAD or PET-OMat) where that lies near the starting structure, and from the starting structure too where the guess goes far. A few collinear magnetic orders are tried wherever a moment survives, and the relaxation keeps the starting symmetry unless such an order lowers it. All this is at 0 K, for perfectly ordered crystals, without zero-point energy, spin–orbit coupling or a Hubbard U. VASP gives the energies, forces and stresses, and our own optimiser moves the atoms and the cell, with the stress corrected for the finite cutoff."}, "structure": {"origin_choice": 2, "cell": {"a": 5.726}, "sites": [["Ge", "8a", 0.125, 0.125, 0.125]], "relaxed_in": "rev-vdW-DF2", "starting_structure": "a measured one from the Crystallography Open Database", "before_relaxation": {"space_group": "Fd-3m", "origin_choice": 2, "cell": {"a": 5.658}, "sites": [["Ge", "8a", 0.125, 0.125, 0.125]]}}, "values": {"volume_Å3_per_atom": 23.46, "density_g_per_cm3": 5.14, "formation_energy_eV_per_atom": 0.0, "band_gap_eV": 0.0, "magnetic_order": "none"}, "measured": ["Measured at 298 K: a = 5.658 Å (Hom et al., Journal of Applied Crystallography, 1975; COD 9011999). The relaxed volume is 3.6% larger."], "notes_on_the_results": {"notes": ["Relaxed Ge: space group Fd-3m, 2 atoms in the primitive cell, 23.46 Å³ per atom, 5.14 g/cm³", "Neighbours: Ge has 4 Ge at 2.48 Å [tetrahedron].", "Formation energy: 0.000 eV per atom, from Ge (space group Fd-3m).", "Magnetism: no moments survive from a start with parallel spins.", "Band gap (rev-vdW-DF2): none, or under 0.05 eV, as the valence and conduction bands touch or nearly do. The density of states at the Fermi level, averaged over about 0.1 eV, is under 0.02 per eV per atom."]}, "run_times": {"this_calculation": ["VASP, rev-vdW-DF2 single point (2 atoms, 5×5×5 k-mesh, spin-polarised, light settings): 15 s on 16 vCPUs (AMD EPYC).", "The learned potential PET-OMat, finite-difference Hessian to precondition DFT's relaxation, 2 runs (2 atoms): 5 to 6 s each on 4 vCPUs (Intel Xeon).", "VASP, rev-vdW-DF2 relaxation, 2 runs (2 atoms, 3 steps): 48 s (1,024 k-points) and 71 s (13×13×13 k-mesh) on 16 vCPUs.", "VASP, rev-vdW-DF2 single point with band energies (2 atoms, 1,024 k-points, bands at 368 k-points): 42 s on 16 vCPUs (AMD EPYC).", "Together these used 48 vCPU-minutes."]}}